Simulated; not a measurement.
{"formula": "NiPd2AuAl4", "space_group": "R-3m", "property": "Bader charges", "method": {"name": "r²SCAN, with Bader's analysis of the density", "program": "our DFT code", "known_error": "In our tests on over 100 crystals, our DFT code's and VASP's mean charges of an element differed by 0.01 e in the median, and by about 0.3 e at most, in perchlorates, where our DFT code's match a calculation with all the electrons."}, "notes": ["A Bader charge is not an oxidation state: in a salt it's usually smaller, and in an alloy it also counts how the atoms share the space.", "Our own script averages the atoms' charges, and gives any maximum of the density on a bond between two like atoms of a non-metal or metalloid to those atoms.", "Electrons between the atoms, as in an electride, count as an atom's unless the density has a maximum there.", "The values leave out spin–orbit coupling."], "structure": {"cell": {"a": 4.282, "c": 21.283}, "sites": [["Ni", "3a", 0, 0, 0], ["Pd", "6c", 0, 0, 0.2527], ["Au", "3b", 0, 0, 0.5], ["Al", "6c", 0, 0, 0.1183], ["Al", "6c", 0, 0, 0.3708]], "relaxed_in": "r²SCAN", "starting_structure": "a calculated one from the Alexandria database"}, "values": {"mean_charges_e": {"Ni": -1.35, "Pd": -1.91, "Au": -2.06, "Al": 1.81}, "mean_basin_volumes_Å3": {"Ni": 17.1, "Pd": 22.0, "Au": 24.9, "Al": 6.7}}, "ground_state": {"method": "r²SCAN", "program": "our DFT code", "energy_above_hull_meV_per_atom": 74, "magnetic_order": "none"}, "run_times": {"this_property": ["Our DFT code, r²SCAN single point with Bader charges (8 atoms, 864 k-points): 26 s on 4 vCPUs (AMD EPYC)."]}}